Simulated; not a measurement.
{"formula": "KNa2FeO3", "space_group": "Pnma", "property": "effective masses", "method": {"name": "r²SCAN+U without spin–orbit coupling or phonons, as the bare bands' conductivity masses, averaged over each edge's carriers at 300 K", "program": "The DFT code and BoltzTraP2 26.3.1"}, "notes": ["A carrier's mass is the harmonic mean over directions.", "The distance to the next band is the least at one k-point, among the states within 0.1 eV of the edge.", "The moments are held in their order, which a real crystal may have lost at 300 K. Another order, even of nearly the same energy, can halve or double a heavy mass.", "These masses can depend strongly on the U, and with the same U two codes differed by a quarter in one of our tests. Real carriers in such a crystal may hop as small polarons, which are left out.", "Coordinates of k are in the reciprocal axes of the conventional cell.", "The remaining notes are on the crystal's structure and ground state.", "In our tests on oxides, the gap in r²SCAN with a U missed measured ones by 0.5 eV on average, and was about as often too wide as too narrow.", "r²SCAN+U can choose the wrong magnetic order, or give one to a crystal that really has none."], "caution": "Some of these results are doubtful; see the notes after them.", "values": {"electron_mass_mₑ": 0.79, "electron_masses_by_direction_mₑ": {"along b": 0.67, "along c": 0.86, "along a": 0.88}, "electron_density_of_states_mass_mₑ": 0.71, "effective_density_of_conduction_states_at_300_K_per_cm3": 1.5e+19, "conduction_bottom_at": "Γ", "distance_to_the_next_conduction_band_of_its_spin_eV": 0.08, "hole_mass_mₑ": 9.1, "hole_masses_by_direction_mₑ": {"along c": 5.8, "along b": 11, "along a": 15}, "hole_density_of_states_mass_mₑ": 12, "effective_density_of_valence_states_at_300_K_per_cm3": 1e+21, "valence_top_at": "zone-boundary point k = (0, 0.5, 0)", "distance_to_the_next_valence_band_of_its_spin_eV": 0.0}, "structure": {"cell": {"a": 6.525, "b": 6.216, "c": 10.149}, "sites": [["K", "4c", 0.1616, 0.25, 0.4649], ["Na", "8d", 0.0104, 0.0088, 0.7691], ["Fe", "4c", 0.1691, 0.25, 0.0106], ["O", "4a", 0, 0, 0], ["O", "4c", 0.282, 0.25, 0.1785], ["O", "4c", 0.3361, 0.25, 0.8624]], "relaxed_in": "r²SCAN+U (U = 2.5 eV on Fe)", "starting_structure": "a measured one from the Crystallography Open Database"}, "ground_state": {"method": "r²SCAN+U", "program": "dft", "energy_above_hull_meV_per_atom": 0, "magnetic_order": "antiferromagnetic"}, "notes_on_the_results": {"on_the_method": {"known_error": "We have no test on magnets or on bands as narrow as its holes', whose masses depend strongly on the functional and the U, and whose real carriers often hop as small polarons."}}, "run_times": {"this_property": ["r²SCAN+U single point with band energies, 5 runs (28 atoms, 90 k-points, spin-polarised): from 53 s (bands at 30 k-points) to 3.6 min (bands at 320 k-points) on 16 vCPUs (AMD EPYC), summing to 12 min.", "BoltzTraP2, band interpolation and Boltzmann transport (28 atoms, 20 bands, 336 irreducible k-points): 5 s on 4 vCPUs (Intel Xeon).", "Together these used 3.3 vCPU-hours."]}}